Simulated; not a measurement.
{"formula": "CaNiOs2O8", "space_group": "Cmmm", "property": "orbital make-up of the electronic states", "method": {"name": "r²SCAN+U (U = 2.4 eV on Ni), with Löwdin's projections of the states", "program": "our DFT code", "known_error": "In our tests on eleven compounds of Cr to Ni, VASP's U, which acts on other orbitals than our DFT code's, gave the d states 1 to 9 points more of the valence edge, in one made the lowest empty state another band's, and moved the d states' centre up by up to 0.4 eV and the anion's p down by up to 0.6 in the five where those were compared, while another choice of orbitals often changes a share by 10 to 60% of itself."}, "notes": ["Our DFT code projects the states on free atoms' orbitals, made orthogonal by Löwdin's method, and our own script averages over energy, so counts and shares are approximate.", "A shell's centre is the mean energy of the middle 80% of its filled states, over all its element's atoms, and its marks are the means around their 10% and 90% points. Its count includes its share of the bonds, so a formally empty shell has one too.", "What a shell has below the lowest energy that is counted, as in the 2s bands of N, O and F, is left out, so its count can be short.", "Energies are from the Fermi level, and states are counted down to −12 eV. A shell may have gaps between its marks, so its centre is a mean and needn't be a level. Weight in a distant band can pull a mark far out, and the centre too.", "The U lowers the filled states of the shell that it acts on and raises the empty ones, so these figures depend on its size.", "Densities of states are of both spins, and are converged to about 5%, except beside narrow peaks and in dips. Those at the Fermi level are averaged over about 0.1 eV, so beside a steep edge they take in its tail.", "The rest of the states lies in shells that aren't named, such as most elements' outer s, or in no orbital, as between the atoms. Most metals' empty p shells aren't projected on, so their neighbours' counts and shares take in part of that weight.", "The empty d shell of Ca is projected on for the shares, and not for the counts.", "The d shell of Ca is wide enough to take in part of the neighbours' states, so its weight at the Fermi level can be too high.", "These states are calculated without spin–orbit coupling, which would split Os 5d.", "The remaining notes are on the crystal's structure and ground state.", "r²SCAN+U can choose the wrong magnetic order, or give one to a crystal that really has none."], "caution": "The crystal's structure or ground state is in some doubt; see the notes after the results.", "structure": {"cell": {"a": 6.537, "b": 6.793, "c": 6.268}, "sites": [["Ca", "2a", 0, 0, 0], ["Ni", "2d", 0, 0, 0.5], ["Os", "4l", 0, 0.5, 0.257], ["O", "4i", 0, 0.3296, 0], ["O", "4j", 0, 0.3097, 0.5], ["O", "8o", 0.2245, 0, 0.2734]], "relaxed_in": "r²SCAN+U (U = 2.4 eV on Ni)", "starting_structure": "a calculated one from the Alexandria database"}, "values": {"filled_shells": {"Ni 3d": {"electrons_per_atom": 8.2, "centre_eV": -4.06, "lower_mark_eV": -6.6, "upper_mark_eV": -2.3}, "Os 5d": {"electrons_per_atom": 5.1, "centre_eV": -5.24, "lower_mark_eV": -7.8, "upper_mark_eV": -0.7}, "O 2p": {"electrons_per_atom": 4.9, "centre_eV": -4.45, "lower_mark_eV": -7.5, "upper_mark_eV": -2.0}}, "states_at_the_fermi_level_per_eV_per_atom": 0.27, "mean_states_per_eV_per_atom_in_ranges_from_the_fermi_level": {"−1.5 to 0 eV": 0.21, "−0.3 to 0 eV": 0.28, "0 to 0.3 eV": 0.22, "0 to 1.5 eV": 0.44}, "shares_at_the_fermi_level_percent": {"Os 5d": 55, "O 2p": 38, "Ni 3d": 3, "Ca 3d": 1, "the rest": 3}, "states_at_the_fermi_level_per_eV_per_atom_of_its_element": {"Ca 3d": 0.034, "Ni 3d": 0.09, "Os 5d": 0.89, "O 2p": 0.16}}, "ground_state": {"method": "r²SCAN+U", "program": "our DFT code", "energy_above_hull_meV_per_atom": 58, "magnetic_order": "antiferromagnetic"}, "notes_on_the_results": {"notes": ["Within 1.5 eV of the Fermi level the density of states, per eV and atom and averaged over about 0.1 eV, is highest (0.83) at +0.45 eV. It stays above half of that from +0.28 to +0.93 eV. Within 1.5 eV of the Fermi level it is lowest (0.006) at the upper end of that range.", "The remaining notes are on the crystal's structure and ground state.", "The electrons with a U may settle in several states, and this is the lowest that a search found in this cell.", "The crystal comes out as a metal with its U, which suits insulators: a U favours moments, and an order of charges or orbitals that would open a gap can be missed."]}, "run_times": {"this_property": ["Our DFT code, r²SCAN+U single point with density of states, 2 runs (24 atoms, 6×6×6 k-mesh, 1,100-point k-mesh for the density of states, spin-polarised): 2.0 to 2.3 min each on 16 vCPUs (Intel Xeon).", "Of these, the runs added for the analysis of the shells (methods run: r²SCAN+U) used 32 vCPU-minutes.", "Of these, the runs added for the analysis of the Fermi level (methods run: r²SCAN+U) used 37 vCPU-minutes.", "A calculation may also rest on runs that weren't added for it."]}}